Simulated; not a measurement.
{"formula": "Ba2Ag2HfSe5", "space_group": "C2/m", "property": "Bader charges", "method": {"name": "r²SCAN+rVV10, with Bader's analysis of the density", "program": "our DFT code", "known_error": "In our tests on over 100 crystals, our DFT code's and VASP's mean charges of an element differed by 0.01 e in the median, and by about 0.3 e at most, in perchlorates, where our DFT code's match a calculation with all the electrons."}, "notes": ["Sites are numbered by element in the order of the structure's list, and are given only where an element's atoms differ by 0.05 e or more.", "A Bader charge is not an oxidation state: in a salt it's usually smaller, and in an alloy it also counts how the atoms share the space.", "Our own script averages the atoms' charges, and gives any maximum of the density on a bond between two like atoms of a non-metal or metalloid to those atoms.", "The values leave out spin–orbit coupling.", "The remaining notes are on the crystal's structure and ground state.", "r²SCAN+rVV10 puts Cu's and Ag's filled d levels too high, so such a compound's gap is typically 0.6 to 1.1 eV too narrow, and can close."], "values": {"mean_charges_e": {"Ag": 0.28, "Ba": 1.43, "Hf": 2.11, "Se": -1.11}, "charges_of_unlike_sites_e": {"Se1": -1.12, "Se2": -0.99, "Se3": -1.22}, "mean_basin_volumes_Å3": {"Ag": 20.8, "Ba": 26.1, "Hf": 13.9, "Se": 31.1}}, "structure": {"cell": {"a": 13.475, "b": 4.13, "c": 10.857, "beta": 119.36}, "sites": [["Ag", "4i", 0.3406, 0, 0.5734], ["Ba", "4i", 0.1528, 0, 0.7421], ["Hf", "2a", 0, 0, 0], ["Se", "2d", 0, 0.5, 0.5], ["Se", "4i", 0.1587, 0, 0.272], ["Se", "4i", 0.3917, 0, 0.0482]], "relaxed_in": "r²SCAN+rVV10", "starting_structure": "a calculated one, made by putting other elements into a structure from the Materials Project or the Crystallography Open Database and relaxing it with the learned potential PET-OMat"}, "ground_state": {"method": "r²SCAN+rVV10", "program": "our DFT code", "energy_above_hull_meV_per_atom": 30, "magnetic_order": "none"}, "run_times": {"this_property": ["Our DFT code, r²SCAN+rVV10 single point with Bader charges (10 atoms, 144 k-points): 37 s on 4 vCPUs (AMD EPYC)."]}}